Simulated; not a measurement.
{"material": "A free film of tetragonal (P4₂/nmc) HfO2 with (110) faces, 6 layers of cations thick, at its crystal's own lattice, with 2 × (NH3 taken up) on each face of the cell", "series": ["A free film of tetragonal (P4₂/nmc) HfO2 with (110) faces, 6 layers of cations thick, at its crystal's own lattice, with both faces ended alike. What changes is the ending.", "A free film of HfO2 with faces that come from the fluorite cube's {100}, 6 layers of cations thick, at its crystal's own lattice, with 2 × (NH3 taken up) on each face of the cell. What changes is the phase and its face.", "A free film of tetragonal (P4₂/nmc) HfO2 with (110) faces, 6 layers of cations thick, at its crystal's own lattice, with n × (NH3 taken up) on each face of the cell. What changes is the number n.", "A free film of a compound in the phase tetragonal (P4₂/nmc) with (110) faces, 6 layers of cations thick, at its crystal's own lattice, with 2 × (NH3 taken up) on each face of the cell. What changes is the compound."], "method": "Plane-wave PAW DFT in VASP 6.6.1, with static nuclei and a 600 eV cutoff, on a neutral periodic film of Hf12O24H12N4 with 14 Å of vacuum and a dipole correction. It was cut from the crystal's r²SCAN+rVV10 structure (indexed on a cell of 3.565, 3.565 and 5.157 Å at 90.0°, 90.0° and 90.0°), with a face of 5.042 × 5.157 Å at 90.0°. Energies are on a 2×2 k-mesh that is shifted off Γ. Levels are on a 2×2 one with Γ, which can miss a band's edge, and so are HSE06's energies, as differences from r²SCAN+rVV10's. One-shot HSE06 is HSE06's energy and levels on r²SCAN+rVV10's orbitals, without self-consistency. There is no vibrational energy, substrate or electrode. The learned potential PET-MAD, with an electrostatic term of ours, relaxed 846 arrangements of a face on 1 cut of the crystal, with the inside held, and then 95 whole films. It also relaxed 12 starts made from the forms that like films take at another thickness or strain, in a smaller cell or in a like compound. This film comes from such a start. With steps from PET-MAD, r²SCAN+rVV10 relaxed 8 structures, and this is the lowest that keeps the phase. The others ended -0.74, -1.65, -1.77, -2.00, -2.12, -2.58 and -2.87 eV from it. No larger cell was searched, and no other phase unless this film or a like one fell into it. Every atom was free, with no symmetry. The other functionals' values are single points on that structure and on its crystal's. By our own marks, a film keeps its phase if at most a twentieth of its middle layers' bonds break, as few are new, and as vectors they lie within 0.3 Å of the crystal's on average, and keep 40% of the differences between their lengths. A bond that moves by over 1.2 Å counts as broken.", "known_errors": ["r²SCAN+rVV10's adsorption energies of water, with no vibrations, against 10 heats measured on oxides' powders: 39% off on average (our mark is 25%), and 10 are too large in size; the changes between them are 59% off (mark 50%), and 26 of 33 go the right way. This missed our marks.", "r²SCAN+rVV10's adsorption energies of water and ammonia, with no vibrations, against 6 from thermal desorption off single faces of TiO2 and MgO: 24% off on average (our mark is 25%), and 5 are too large in size; the changes between them are 40% off (mark 50%), and 6 of 6 go the right way. This met our marks.", "r²SCAN+rVV10's surface energies with water, against 7 measured on powders: 62% off on average (our mark is 25%), and 0 are too large in size; the changes between them are 92% off (mark 50%), and 13 of 17 go the right way. This missed our marks.", "The crystals' ionisation energies in HSE06, one-shot or self-consistent, against 9 from photoemission on oxides and GaN: 7% off on average (our mark is 10%), and 3 are too large in size; the changes between them are 71% off (mark 50%), and 24 of 27 go the right way. This missed our marks.", "A search with twice the effort, from another seed, found a lower form, by over 0.02 J/m², in 3 of 34 films with an ending or moved ions that keep their phase. The largest gain was 0.09 J/m², or 8% of their mean surface energy.", "The records give the forms so found, but a film with no such start may have missed as much.", "With hydrogen on the faces, the levels depend on which of several nearly tied arrangements is lowest. In 33 of our first 94 watered films with several forms, those within 0.1 eV of each other differed by over 0.5 eV in the vacuum's step, and by up to 1.9 eV, or 30% of an ionisation energy.", "In PBEsol, Quantum ESPRESSO's energies for each area differ from VASP's by 1.1% on average, in 82 of our bare films.", "On average over the 348 of our bare HfO2 films that had both, one-shot HSE06 differs from self-consistent HSE06 by 0.3% in the energy for each area, +0.05 eV (+0.6%) in the ionisation energy and +0.13 eV (+2.5%) in the gap.", "Another code, our DFT code, with its own PAW files, puts the polar, antipolar and tetragonal crystals' r²SCAN+rVV10 energies over the monoclinic's within 2.1 meV per cation of VASP's, and within 3.5%."], "doubts": ["Some of these results are doubtful; see the notes after them."], "thickness_at_the_crystal's_density_nm": 1.51, "r²SCAN+rVV10_phase": "Of the 48 bonds that its middle has as cut, it has broken 0, and it has made 0 new. As vectors they lie 0.07 Å from the crystal's, and have 102% of the differences between their lengths. The coordination there is 6.8. So it keeps its phase. It is only metastable, as another film that was found lies 2.87 eV a cell (240 meV per cation) lower in r²SCAN+rVV10, at the same lattice. Of the 48 bonds that that one's middle has as cut, it has broken 6, and it has made 0 new. As vectors they lie 0.75 Å from the crystal's, and have 47% of the differences between their lengths. The coordination there is 6.7. So it has left its phase, as it was cut. Of the compound's crystals that we calculated, each turned and strained to fit, the nearest to its middle is monoclinic (P2₁/c), with the atoms a root-mean-square 0.08 Å off, and the next is non-polar orthorhombic (Pbcn), at 0.38 Å.", "energies": {"about": "The film's energy over that of its crystal and the gases, for the area of its two faces, so it's their mean. The cell takes up 4 NH3, as free molecules at 0 K.", "surface_energy_J_per_m2": {"r²SCAN+rVV10": 0.993, "r²SCAN": 0.98, "PBEsol": 0.813, "LDA": 0.503, "one-shot HSE06": 1.07, "HSE06": 1.062, "spread_as_percent_of_the_main_value": 57}, "the_compound's_usual_phase": "monoclinic (P2₁/c)", "the_film's_energy_over_that_phase's_crystal_and_the_gases_meV_per_cation": {"r²SCAN+rVV10": 396.5, "r²SCAN": 412.7, "PBEsol": 354.8, "LDA": 250.6, "one-shot HSE06": 445.0, "HSE06": 441.9}, "its_own_crystal's_part_of_that_meV_per_cation": {"r²SCAN+rVV10": 127.8, "r²SCAN": 147.5, "PBEsol": 134.8, "LDA": 114.6, "one-shot HSE06": 155.5, "HSE06": 154.7}, "coverage": "7.69 × (NH3 taken up) per nm²", "energy_of_the_change_from_the_bare_film_eV": {"for": "each (NH3 taken up)", "r²SCAN+rVV10": -1.049, "r²SCAN": -0.828, "PBEsol": -0.901, "LDA": -1.421, "one-shot HSE06": -0.646, "HSE06": -0.65, "methods_agree_on_the_sign": "yes"}}, "r²SCAN+rVV10_stress": {"about": "The film's stress beyond its crystal's, as the mean of its two faces. It's positive where a face would shrink, and x is along the cell's first axis.", "surface_stress_N_per_m": {"xx": -1.76, "yy": -2.02, "xy": 0.01}}, "levels_eV": {"the_top's_vacuum_over_the_bottom's": {"r²SCAN+rVV10": -0.02, "r²SCAN": -0.02, "PBEsol": -0.02, "LDA": -0.02, "HSE06": -0.02}, "about_the_edges": "Against the vacuum beside each face. The film's own edges are its last filled and first empty levels, wherever in the film they lie. The crystal's edges are those of the bulk, placed by the mean potential at the middle layers' cations, so they leave out surface states and confinement.", "the_film's_own_edges": {"r²SCAN+rVV10": {"top": {"ionisation_energy": 4.85, "electron_affinity": 0.74}, "bottom": {"ionisation_energy": 4.88, "electron_affinity": 0.76}, "gap": 4.11}, "one-shot HSE06": {"top": {"ionisation_energy": 5.53, "electron_affinity": 0.52}, "bottom": {"ionisation_energy": 5.55, "electron_affinity": 0.54}, "gap": 5.01}, "HSE06": {"top": {"ionisation_energy": 5.47, "electron_affinity": 0.67}, "bottom": {"ionisation_energy": 5.5, "electron_affinity": 0.69}, "gap": 4.8}}, "the_crystal's_edges": {"r²SCAN+rVV10": {"top": {"ionisation_energy": 5.52, "electron_affinity": 0.35}, "bottom": {"ionisation_energy": 5.54, "electron_affinity": 0.38}, "gap": 5.17}, "one-shot HSE06": {"top": {"ionisation_energy": 6.23, "electron_affinity": -0.11}, "bottom": {"ionisation_energy": 6.26, "electron_affinity": -0.09}, "gap": 6.34}, "HSE06": {"top": {"ionisation_energy": 6.19, "electron_affinity": -0.05}, "bottom": {"ionisation_energy": 6.21, "electron_affinity": -0.03}, "gap": 6.24}}, "change_in_the_crystal's_ionisation_energy_from_the_bare_film_as_the_faces'_mean": {"r²SCAN+rVV10": -2.77, "one-shot HSE06": -2.77, "HSE06": -2.84, "methods_agree_on_the_sign": "yes"}}, "r²SCAN+rVV10_structure": {"about": "Coordinations are Hoppe's effective ones, with their weighted bond lengths. An anion's charge is Bader's, with its hydrogens'. A face's anions are those down to 1.2 Å under its outer layer of cations.", "space_group_within_0.05_A": "P2", "its_cut_leaves_two_like_faces": true, "the_crystal": {"coordination": 6.8, "bond_A": 2.143, "bader_charge_e": 2.67, "anions": ["8 O on 4 cations at 2.21 Å, -1.33 e"]}, "layers_of_cations_from_the_top": {"coordination": [6.8, 6.6, 6.8, 6.8, 6.6, 6.7], "bond_A": [2.163, 2.135, 2.146, 2.146, 2.135, 2.162], "bader_charge_e": [2.62, 2.66, 2.67, 2.67, 2.66, 2.62]}, "spacings_between_them_A": [2.483, 2.537, 2.523, 2.537, 2.482], "their_changes_from_the_crystal's_percent": [-1.5, 0.6, 0.1, 0.6, -1.5], "each_face's_anions_and_any_foreign_ones_inside": {"top": ["1 NH2 on 2 cations at 2.24 Å, -0.59 e", "1 NH3 on 1 cation at 2.40 Å, +0.05 e", "1 O on 2 cations at 2.05 Å, -1.29 e", "2 O on 4 cations at 2.20 Å, -1.34 e", "1 OH on 2 cations at 2.29 Å, -0.72 e"], "bottom": ["1 NH2 on 2 cations at 2.24 Å, -0.60 e", "1 NH3 on 1 cation at 2.40 Å, +0.05 e", "1 O on 2 cations at 2.05 Å, -1.29 e", "2 O on 4 cations at 2.20 Å, -1.34 e", "1 OH on 2 cations at 2.29 Å, -0.72 e"]}, "cell_A": [[5.042, 0.0, 0.0], [0.0, 5.157, 0.0], [0.0, 0.0, 31.6]], "fractional_positions": {"H": "0.5299 0.3263 0.7792; 0.7177 0.5937 0.7758; 0.8490 0.2976 0.7691; 0.2575 0.8260 0.7660; 0.0898 0.5609 0.7582; 0.5257 0.0123 0.7336; 0.9726 0.0132 0.2662; 0.4087 0.5612 0.2419; 0.2408 0.8261 0.2340; 0.6490 0.2987 0.2309; 0.7807 0.5949 0.2243; 0.9682 0.3270 0.2208", "N": "0.6866 0.4113 0.7646; 0.1868 0.7047 0.7434; 0.3117 0.7051 0.2566; 0.8115 0.4123 0.2354", "O": "0.6753 0.8902 0.7341; 0.2500 0.2144 0.7319; 0.7283 0.2263 0.6665; 0.2585 0.7870 0.6609; 0.7519 0.7160 0.6586; 0.2413 0.2910 0.6546; 0.7496 0.2894 0.5822; 0.2449 0.6943 0.5802; 0.7430 0.7954 0.5791; 0.2615 0.1871 0.5770; 0.7490 0.1917 0.5000; 0.2492 0.7843 0.5000; 0.2491 0.2903 0.5000; 0.7491 0.6868 0.4999; 0.2372 0.1876 0.4229; 0.7554 0.7962 0.4208; 0.2536 0.6947 0.4198; 0.7489 0.2902 0.4177; 0.2571 0.2921 0.3453; 0.7465 0.7164 0.3412; 0.2400 0.7880 0.3391; 0.7700 0.2267 0.3335; 0.2479 0.2148 0.2681; 0.8229 0.8913 0.2657", "Hf": "0.4642 0.5115 0.6994; 0.0062 0.9994 0.6981; 0.5066 0.0086 0.6210; 0.9883 0.5083 0.6194; 0.4958 0.4896 0.5404; 0.0021 0.9890 0.5393; 0.4961 0.9892 0.4606; 0.0028 0.4901 0.4595; 0.5102 0.5091 0.3806; 0.9918 0.0094 0.3790; 0.4923 0.0001 0.3018; 0.0341 0.5123 0.3006"}}, "notes_on_the_results": {"doubts": ["Any faces with which it leaves its phase are passed over, so its faces needn't be those that it has at other thicknesses.", "No barrier towards the lower film was calculated, so this one may only rest on a shoulder on the way there.", "The bare film keeps this phase only while its symmetry is held, and the ending's energy counts from that held film."]}, "run_times": ["a crystal's r²SCAN+rVV10 relaxation in VASP, with steps from PET-MAD, 6 runs (12 atoms): 264 to 519 s each on 8 vCPUs (AMD EPYC).", "a search of the faces with the learned potential PET-MAD, 5 runs (36 to 52 atoms): 266 to 748 s each on 16 vCPUs (AMD EPYC, Intel Xeon).", "a film's r²SCAN+rVV10 relaxation in VASP, with steps from PET-MAD, 24 runs (36 to 52 atoms): 384 to 2,902 s each on 16 vCPUs (AMD EPYC, Intel Xeon).", "relaxations with the learned potential PET-MAD, 6 runs (36 to 52 atoms): 38 to 140 s each on 8 vCPUs (AMD EPYC, Intel Xeon).", "a film's single points in VASP, in r²SCAN+rVV10, r²SCAN, PBEsol and the LDA, with Bader's charges by critic2, 2 runs (36 to 52 atoms): 549 to 733 s each on 16 vCPUs (AMD EPYC).", "a film's one-shot HSE06 single point in VASP, after one in r²SCAN+rVV10, 2 runs (36 to 52 atoms): 351 to 462 s each on 16 vCPUs (AMD EPYC).", "a film's HSE06 single point in VASP, after one in r²SCAN+rVV10, 2 runs (36 to 52 atoms): 1,329 to 4,382 s each on 32 vCPUs (AMD EPYC).", "a crystal's single points in VASP, in r²SCAN+rVV10, r²SCAN, PBEsol and the LDA, with Bader's charges by critic2, 2 runs (12 atoms): 212 to 288 s each on 8 vCPUs (AMD EPYC).", "a crystal's one-shot HSE06 single point in VASP, after one in r²SCAN+rVV10, 3 runs (12 atoms): 132 to 157 s each on 8 vCPUs (AMD EPYC).", "a crystal's HSE06 single point in VASP, after one in r²SCAN+rVV10 (12 atoms): 391 s on 16 vCPUs (Intel Xeon).", "a crystal's HSE06 single point in VASP, after one in r²SCAN+rVV10, 2 runs (12 atoms): 583 to 947 s each on 32 vCPUs (AMD EPYC).", "a crystal's r²SCAN+rVV10 relaxation in VASP, with steps from PET-MAD, 3 runs (12 to 24 atoms): 415 to 482 s each on 16 vCPUs (AMD EPYC).", "a crystal's single points in VASP, in r²SCAN+rVV10, r²SCAN, PBEsol and the LDA, with Bader's charges by critic2 (12 atoms): 176 s on 16 vCPUs (AMD EPYC).", "a molecule's r²SCAN+rVV10 relaxation in VASP, and its single points in the other functionals (4 atoms): 344 s on 16 vCPUs (Intel Xeon)."]}